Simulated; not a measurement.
{"formula": "Ni2Ge", "space_group": "Pnma", "property": "lattice thermal conductivity", "of": {"temperature_K": 600}, "method": {"name": "the phonons' Boltzmann equation with three-phonon, four-phonon and isotope scattering but none by electrons, and wave-like tunnelling between branches, on forces from r²SCAN", "program": "The DFT code, phono3py 4.13 and FourPhonon 1.3, with our own scripts for the force constants", "known_error": "In our test on six metals, against the lattice's part in published calculations that have the electrons' scattering, three came within 15% and three were about 2 to 4 times too high, and four carbides and nitrides that we checked for their high values were 4 to 9 times too high."}, "notes": ["The conductivity is a mean over directions, for the perfect lattice as it is at 0 K, whether or not that survives to this temperature.", "The force constants were fitted to the forces in 118 randomly displaced supercells, without the long-range forces of Born charges, which need a gap.", "In r²SCAN the crystal has no gap, or one of under 0.1 eV. Heat that electrons carry, which is most of a good metal's, is left out, and so is their scattering of phonons. In our test, InAs, InSb and black phosphorus, whose calculated gaps are under 0.1 eV, came within 13% of their measured conductivities. Cu, TiC and θ-TaN came within 15% of the lattice's part in published calculations that have that scattering, but W was 4 times as high. Al was about 2 to 3.5 times as high as published even without it. TiN, HfN, TaC and NbC, which were checked for their high values, were 4 to 9 times as high as published lattice parts.", "The strongest bonds set the cubic forces' share, which says little of a loosely held atom.", "The carriers' medians are weighted by the heat that each mode carries, and that of the free path needn't be the product of the other two. These medians follow whichever modes still carry the heat, so more scattering can raise them.", "Branches are counted from the lowest at each wavevector.", "The phonons' mesh has 693 wavevectors, and a listed mode's share of the heat is that of all its equivalent wavevectors together. The modes nearest Γ also stand for the longer waves that the mesh misses, so their shares, and those of the lowest frequencies, depend on the mesh. The four-phonon rates are sampled at random, so the lifetime and share of a mode that is scattered mostly that way can be far off.", "Tunnelling between branches is in the conductivity, and is left out of the shares of the heat and of the medians.", "The grains' walls are taken to scatter every phonon. The values by axis within one grain have the bulk crystal's tunnelling.", "An element's sites are numbered in the order in which the structure lists them.", "The heat capacity and the diffusivity too are the vibrations' alone.", "The supercells' electrons are smeared by 0.2 eV, which weakens any anomaly that comes from the Fermi surface.", "Wavevectors q are in the reciprocal axes of the conventional cell."], "caution": "Some of these results are doubtful; see the notes after them.", "values": {"conductivity_W_per_m_K": 1.4, "conductivity_by_axis_W_per_m_K": {"a": 1.2, "b": 1.6, "c": 1.5}, "isotopically_pure_conductivity_W_per_m_K": 1.4, "conductivity_in_100_nm_grains_W_per_m_K": 1.3, "conductivity_by_axis_within_one_100_nm_grain_W_per_m_K": {"a": 1.1, "b": 1.5, "c": 1.4}, "frequency_below_which_heat_is_carried_in_100_nm_grains_cm-1": {"50%": 76, "90%": 191}, "percent_of_heat_by_the_lowest_three_branches_in_100_nm_grains": 55, "lattice_thermal_diffusivity_mm2_per_s": 0.41, "isochoric_heat_capacity_MJ_per_m3_K": 3.52, "heat_carriers": {"median_free_path_nm": 2.4, "median_speed_km_per_s": 2.1, "median_lifetime_ps": 1.1, "percent_of_heat_capacity_that_carries_half_the_heat": 1.5}, "frequency_below_which_heat_is_carried_cm-1": {"50%": 66, "90%": 188}, "percent_of_heat_by_frequency_cm-1": {"0 to 25": 10, "25 to 50": 26, "50 to 75": 19, "75 to 100": 14, "100 to 125": 8, "125 to 150": 5, "150 to 175": 6, "175 to 200": 6, "200 to 225": 4, "over 225": 3}, "percent_of_heat_by_branch": {"1": 15, "2": 17, "3": 26, "4": 4, "5": 7, "6": 3, "7 to 36": 27}, "modes_that_carry_the_most_heat": [{"branch": 3, "at": "q = (0, 1/11, 0)", "equivalent_wavevectors": 2, "frequency_cm-1": 46, "speed_km_per_s": 5.5, "lifetime_ps": 6.6, "percent_of_heat": 3.7}, {"branch": 3, "at": "q = (0, 0, 1/7)", "equivalent_wavevectors": 2, "frequency_cm-1": 38, "speed_km_per_s": 5.6, "lifetime_ps": 8.3, "percent_of_heat": 3.7}, {"branch": 3, "at": "q = (0, 1/11, 1/7)", "equivalent_wavevectors": 4, "frequency_cm-1": 57, "speed_km_per_s": 5.3, "lifetime_ps": 4.1, "percent_of_heat": 3.3}, {"branch": 3, "at": "q = (1/9, 0, 0)", "equivalent_wavevectors": 2, "frequency_cm-1": 34, "speed_km_per_s": 4.4, "lifetime_ps": 10, "percent_of_heat": 3.2}, {"branch": 3, "at": "q = (1/9, 0, 1/7)", "equivalent_wavevectors": 4, "frequency_cm-1": 49, "speed_km_per_s": 4.8, "lifetime_ps": 4.7, "percent_of_heat": 2.9}, {"branch": 3, "at": "q = (1/9, 1/11, 1/7)", "equivalent_wavevectors": 8, "frequency_cm-1": 66, "speed_km_per_s": 4.8, "lifetime_ps": 2.3, "percent_of_heat": 2.6}, {"branch": 3, "at": "q = (1/9, 1/11, 0)", "equivalent_wavevectors": 4, "frequency_cm-1": 57, "speed_km_per_s": 5.1, "lifetime_ps": 2.8, "percent_of_heat": 2.1}, {"branch": 1, "at": "q = (0, 0, 1/7)", "equivalent_wavevectors": 2, "frequency_cm-1": 15, "speed_km_per_s": 2.2, "lifetime_ps": 17, "percent_of_heat": 1.2}], "heat_capacity_weighted_anharmonic_linewidth_percent_of_frequency": 7.9, "cubic_forces_at_classical_thermal_displacements_percent_of_harmonic": 30, "four_phonon_percent_of_heat_carrying_phonons_scattering": 17, "tunnelling_percent_of_conductivity": 32}, "structure": {"cell": {"a": 5.096, "b": 3.788, "c": 7.183}, "sites": [["Ni", "4c", 0.0437, 0.25, 0.2072], ["Ni", "4c", 0.171, 0.25, 0.5604], ["Ge", "4c", 0.2124, 0.25, 0.8867]], "relaxed_in": "r²SCAN", "starting_structure": "a calculated one from the Materials Project"}, "ground_state": {"method": "r²SCAN", "program": "dft", "energy_above_hull_meV_per_atom": 3, "magnetic_order": "none"}, "notes_on_the_results": {"notes": ["The conductivity would be 16% higher without four-phonon scattering, and unchanged in the relaxation-time approximation.", "Our own correction for the longest sound waves, which phono3py's mesh samples poorly, gives 8% of the conductivity.", "Tunnelling isn't calculated again for the mean values without four-phonon scattering, with one isotope of each element and in grains, but is held at 0.46 W/(m K).", "By the fitted force constants, the lowest optical mode at Γ is 82 cm⁻¹, moving the atoms mostly along b, with 65% of its kinetic energy on Ni (40% on Ni2 and 25% on Ni1) and 35% on Ge; and the lowest mode of the waves that double the cell, at q = (0, 0, 1/2), is 51 cm⁻¹, moving the atoms mostly along a, with 63% of its kinetic energy on Ni (33% on Ni2 and 29% on Ni1) and 37% on Ge.", "At 600 K its phonons are strongly damped. Heat then also shifts their frequencies, which is left out, and can change the value by a third or more.", "A separate calculation of its harmonic spectrum, by frozen waves, found no imaginary mode at its own wavevectors."]}, "run_times": {"this_property": ["Drawing of randomly displaced supercells: 2 s on 4 vCPUs (AMD EPYC).", "r²SCAN single point, 122 runs: from 20 s (36 atoms, 36 k-points) to 1.9 min (60 atoms, 42 k-points) on 16 vCPUs (AMD EPYC), summing to 99 min.", "phono3py and FourPhonon, phonon Boltzmann transport with three-phonon scattering and randomly sampled four-phonon processes, after a fit of force constants to given forces (12 atoms, 693 three-phonon q-points): 2.9 min on 16 vCPUs (AMD EPYC).", "Together these used 27 vCPU-hours."]}}